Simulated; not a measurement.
{"molecule": "FeCl(CO)2", "what": "How dicarbonylchloroiron ionises, takes up an electron and breaks into ions, in the gas", "formula": "C2ClFeO2", "ligands": {"CO": "carbonyl"}, "about": "Each species is calculated as one molecule in vacuum, in its lowest form found. Molecules are chosen to fill series, and some have never been made.", "series": ["The ions of MCl(CO)2, in the gas", "The ions of Fe(CO)2X, in the gas", "The ions of FeClₙ(CO)2, in the gas", "The ions of FeCl(CO)ₙ, in the gas", "Ions by the loss of Cl from MCl(CO)2, in the gas", "Ions by the loss of X from Fe(CO)2X, in the gas", "Ions by the loss of Cl from FeCl(CO)ₙ, in the gas", "Ions by the loss of CO from MCl(CO)2, in the gas", "Ions by the loss of CO from Fe(CO)2X, in the gas", "Ions by the loss of CO from FeClₙ(CO)2, in the gas", "Ions by the loss of CO from FeCl(CO)ₙ, in the gas"], "method": {"program": "PySCF 2.15.1, with density fitting. Our own code converges most of its orbitals, by direct minimisation, moves the atoms, and does some of its sums in a faster order.", "structures": "Relaxed in ωB97X-D3(BJ) and def2-TZVP (def2-SVP on C and H past 12 atoms), with core potentials beyond Kr, and with diffuse s and p functions for an anion. Differences of its forces gave the harmonic vibrations. Hirshfeld's charges and spins rest on spherical, spin-restricted Hartree–Fock atoms in their ground configurations, with fractional fillings.", "search": "A neutral's shapes, conformers and spins were searched with the learned potential OrbMol-v2, and then with DFT. Each ion was relaxed in its likely spins, first in def2-SVP, from the neutral's structure, from forms that the potential proposed and, with up to 8 atoms, from stretched and bent ones. It's the lowest form that any start reached, even if its bonds changed. Other isomers weren't searched for, and may lie lower.", "energies": "Differences of single points on those structures, with all electrons and scalar relativity (X2C), in x2c-TZVPPall with diffuse s, p and d functions (on H, x2c-TZVPall with a diffuse s). Each electronic state is the lowest found in ωB97X-D3(BJ), and the other methods start from it. Open shells are unrestricted, and so is a singlet where that was found to lower it. The main method is ωB97M-V, whose VV10 term is added after convergence, and B2GP-PLYP is a double hybrid. Each species has the spin that is lowest in ωB97M-V, unless all three other functionals put another lower. PBE0, and r²SCAN more so, tend to spread a hole or an extra electron too widely, which makes such ions too stable. An anion counts only if it holds its electron, in ωB97M-V and at its own structure, since the energy of one that doesn't depends on the basis.", "CCSD(T)": "On BHandHLYP's determinant of the same state, in x2c-QZVPPall with diffuse s to f functions (on H, x2c-TZVPPall with diffuse s and p). The empty orbitals are cut to the natural ones with fillings over about 10⁻⁴, and MP2 adds the rest. The valence is correlated, with the outer core of groups 1 to 12 and the filled d shell of groups 13 and 14. It isn't extrapolated to a complete basis.", "shared_terms": "Every method's value includes the same spin–orbit shift, from two-component X2C with Boettger's screening, in a split-valence basis, with 30% exact and 70% non-collinear Slater exchange, whose spin part is scaled where a transition metal's spin would otherwise change. In tests that scaling itself lowered a state by up to 0.14 eV (2% of an ionisation energy), and which states had it isn't recorded. The shift can also miss much of a degenerate level's lowering, which matters most in small radicals of heavy metals. Adiabatic values and thresholds are for 0 K, with the same unscaled zero-point energies. Vertical ones have none. An affinity is positive where the anion lies below the neutral.", "neutrals_whose_search_was_refined_in_PBE0-D3(BJ)_in_dft": ["FeCl(CO)2", "Fe(CO)2", "CO"]}, "checks_against_measurements": ["On 24 measured vertical ionisation energies of transition metals' compounds (d⁰ and d¹⁰ halides and oxides, metallocenes and two carbonyls), ωB97M-V is off by a mean of 0.22 eV (2.3%), which passes the limit of 5% that was set beforehand, as do its trends. It had no case like this one, so this counts as unchecked.", "On 23 measured adiabatic ionisation energies of transition metals' compounds (small oxides, carbonyls, Cp compounds and three monofluorides), ωB97M-V is off by a mean of 0.22 eV (2.9%), which passes the limit of 5% that was set beforehand, as do its trends. It had no case like this one, so this counts as unchecked.", "On 36 measured adiabatic electron affinities of transition metals' compounds (mostly oxides and carbonyls, with only two halides), ωB97M-V is off by a mean of 0.20 eV (9.8%), which passes the limit of 12% that was set beforehand, as do its trends. It had no case like this one, so this counts as unchecked.", "On 14 measured vertical detachment energies (two thirds of them of metal halides' closed-shell anions), ωB97M-V is off by a mean of 0.13 eV (2.7%), but that is too few to judge. It gave no value for 1 more. Its mean signed error is -2.0%, and its largest is 0.22 eV. Its differences between related molecules are 17% off, and 5 of the 5 that are clearly not zero have the right sign. The other methods' mean errors are PBE0-D3(BJ) 11.1% on 14, r²SCAN-D4 15.0% on 14, B2GP-PLYP-D3(BJ) 5.4% on 14, CCSD(T) 1.2% on 14.", "On 16 measured thresholds of dissociative ionisation (of halomethanes, three hydrides and three carbonyls), ωB97M-V is off by a mean of 0.25 eV (2.1%), which passes the limit of 3% that was set beforehand, as do its trends. It had no case like this one, so this counts as unchecked.", "Vertical affinities and the other thresholds have no check of their own."], "check_of_the_search": "120 of these molecules, of up to 25 atoms, were drawn at random and calculated again from other starts, with twice the search. Of 63 main-group ones, 59 kept their ionisation energies and adiabatic affinity within 0.05 eV (about 0.5% of an ionisation energy), and in 1 a value changed by over 0.2 eV or only one search found the ion. Of 57 with a transition metal, 54 kept their ionisation energies and adiabatic affinity within 0.05 eV (about 0.5% of an ionisation energy), and in none a value changed by over 0.2 eV or only one search found the ion.", "check_in_a_second_code": "Psi4 1.11 repeated ωB97M-V's single points for 56 small molecules drawn at random, from its own first guess and with no search for the electronic state. Of 99 adiabatic ionisation energies and affinities, 88 agree within 0.02 eV (about 0.2% of an ionisation energy, or 1% of an affinity), and 9 differ by over 0.1 eV. In 8 of those Psi4's total energies are the higher, as they would be if it stopped in a higher state. The median difference is 0.3 meV. ", "doubts": ["Some of these results are doubtful; see the notes after them."], "ionisation": {"vertical_ionisation_energy": {"eV": {"ωB97M-V": 8.21, "PBE0-D3(BJ)": 8.3, "r²SCAN-D4": 8.5, "B2GP-PLYP-D3(BJ)": 8.15, "CCSD(T)": 8.1}, "agreement": "They agree on its sign, and span 0.40 eV (5% of ωB97M-V's).", "of_which_eV": {"spin–orbit": 0.0}}, "adiabatic_ionisation_energy": {"eV": {"ωB97M-V": 7.7, "PBE0-D3(BJ)": 7.87, "r²SCAN-D4": 8.26, "B2GP-PLYP-D3(BJ)": 7.69, "CCSD(T)": 7.7}, "agreement": "They agree on its sign, and span 0.57 eV (7% of ωB97M-V's).", "of_which_eV": {"zero-point": 0.01, "spin–orbit": 0.0}}, "the_ion's_relaxation_from_the_neutral's_structure_in_ωB97M-V_eV": -0.52, "the_orbital_that_is_emptied_in_ωB97M-V": {"percent_on": {"Fe 3d": 61, "C 2p": 16, "O 2p": 11, "Cl 3p": 6}, "rms_radius_Å": 1.6, "without_that_electron_it_is_a": "quintet"}}, "attachment": {"vertical_electron_affinity": {"eV": {"ωB97M-V": 1.4, "PBE0-D3(BJ)": 1.6, "r²SCAN-D4": 1.94, "B2GP-PLYP-D3(BJ)": 1.45, "CCSD(T)": 1.58}, "agreement": "They agree on its sign, and span 0.54 eV (39% of ωB97M-V's).", "of_which_eV": {"spin–orbit": 0.0}}, "adiabatic_electron_affinity": {"eV": {"ωB97M-V": 1.81, "PBE0-D3(BJ)": 2.05, "r²SCAN-D4": 2.53, "B2GP-PLYP-D3(BJ)": 1.92, "CCSD(T)": 2.22}, "agreement": "They agree on its sign, and span 0.72 eV (40% of ωB97M-V's).", "of_which_eV": {"zero-point": -0.01, "spin–orbit": 0.0}}, "anion's_vertical_detachment_energy": {"eV": {"ωB97M-V": 2.38, "PBE0-D3(BJ)": 2.53, "r²SCAN-D4": 2.85, "B2GP-PLYP-D3(BJ)": 2.4, "CCSD(T)": 2.58}, "agreement": "They agree on its sign, and span 0.47 eV (20% of ωB97M-V's).", "of_which_eV": {"spin–orbit": 0.0}}, "the_ion's_relaxation_from_the_neutral's_structure_in_ωB97M-V_eV": -0.42, "the_extra_electron's_orbital_in_the_relaxed_anion_in_ωB97M-V": {"percent_on": {"Fe 3d": 44, "C 2p": 33, "O 2p": 18, "beyond the free atoms' filled and partly filled shells": 4}, "rms_radius_Å": 1.7, "without_that_electron_it_is_a": "quartet"}}, "breaking": {"a_threshold_is": "The least energy that an electron has to bring, for two parts at rest in their lowest forms. An ion can appear later than that, since no barrier or rate of breaking is calculated, and attachment happens only at the molecule's resonances, which aren't calculated either. A negative threshold means that the step gives out energy. To break a bond into neutrals or an ion pair, an electron usually has to excite the molecule first, which can take several eV more than the energy given. Only the breaks that are listed were calculated, and another, such as one within a ligand or the loss of H2 or HX, may need less.", "breaks": [{"parts": [{"species": "Fe(CO)2", "name": "dicarbonyliron", "spins": {"Fe(CO)2": "triplet", "Fe(CO)2⁺": "quartet", "Fe(CO)2⁻": "doublet"}, "in_ωB97M-V_eV": {"adiabatic ionisation energy": 6.28, "adiabatic electron affinity": 0.87}}, {"species": "Cl", "name": "chlorine atom", "spins": {"Cl": "doublet", "Cl⁺": "triplet", "Cl⁻": "singlet"}, "in_ωB97M-V_eV": {"adiabatic ionisation energy": 12.99, "adiabatic electron affinity": 3.59}}], "thresholds": [{"bond dissociation energy at 0 K": "FeCl(CO)2 → Fe(CO)2 + Cl", "eV": {"ωB97M-V": 4.28, "PBE0-D3(BJ)": 4.23, "r²SCAN-D4": 4.38, "B2GP-PLYP-D3(BJ)": 3.44, "CCSD(T)": 3.99}, "agreement": "They agree on its sign, and span 0.94 eV (22% of ωB97M-V's).", "of_which_eV": {"zero-point": -0.01, "spin–orbit": -0.04}}, {"dissociative ionisation": "e⁻ + FeCl(CO)2 → Fe(CO)2⁺ + Cl + 2 e⁻", "eV": {"ωB97M-V": 10.56, "PBE0-D3(BJ)": 10.64, "r²SCAN-D4": 11.01, "B2GP-PLYP-D3(BJ)": 10.27, "CCSD(T)": 10.64}, "agreement": "They agree on its sign, and span 0.74 eV (7% of ωB97M-V's).", "of_which_eV": {"zero-point": -0.01, "spin–orbit": -0.04}, "dissociation_energy_of_FeCl(CO)2⁺_into_these_in_ωB97M-V_eV": 2.86}, {"dissociative ionisation": "e⁻ + FeCl(CO)2 → Fe(CO)2 + Cl⁺ + 2 e⁻", "eV": {"ωB97M-V": 17.27, "PBE0-D3(BJ)": 17.2, "r²SCAN-D4": 17.4, "B2GP-PLYP-D3(BJ)": 16.33, "CCSD(T)": 16.9}, "agreement": "They agree on its sign, and span 1.07 eV (6% of ωB97M-V's).", "of_which_eV": {"zero-point": -0.01, "spin–orbit": -0.01}, "dissociation_energy_of_FeCl(CO)2⁺_into_these_in_ωB97M-V_eV": 9.57}, {"dissociative attachment": "e⁻ + FeCl(CO)2 → Fe(CO)2⁻ + Cl", "eV": {"ωB97M-V": 3.41, "PBE0-D3(BJ)": 3.2, "r²SCAN-D4": 3.15, "B2GP-PLYP-D3(BJ)": 3.29, "CCSD(T)": 3.15}, "agreement": "They agree on its sign, and span 0.26 eV (8% of ωB97M-V's).", "of_which_eV": {"zero-point": -0.03, "spin–orbit": -0.04}, "dissociation_energy_of_FeCl(CO)2⁻_into_these_in_ωB97M-V_eV": 5.22}, {"dissociative attachment": "e⁻ + FeCl(CO)2 → Fe(CO)2 + Cl⁻", "eV": {"ωB97M-V": 0.7, "PBE0-D3(BJ)": 0.71, "r²SCAN-D4": 0.8, "B2GP-PLYP-D3(BJ)": -0.07, "CCSD(T)": 0.47}, "agreement": "They disagree on its sign, and span 0.87 eV (124% of ωB97M-V's).", "of_which_eV": {"zero-point": -0.01, "spin–orbit": 0.0}, "dissociation_energy_of_FeCl(CO)2⁻_into_these_in_ωB97M-V_eV": 2.51}, {"ion pair": "e⁻ + FeCl(CO)2 → Fe(CO)2⁺ + Cl⁻ + e⁻", "eV": {"ωB97M-V": 6.98, "PBE0-D3(BJ)": 7.12, "r²SCAN-D4": 7.44, "B2GP-PLYP-D3(BJ)": 6.76, "CCSD(T)": 7.12}, "agreement": "They agree on its sign, and span 0.68 eV (10% of ωB97M-V's).", "of_which_eV": {"zero-point": -0.01, "spin–orbit": 0.0}}]}, {"parts": [{"species": "FeCl(CO)", "name": "carbonylchloroiron", "spins": {"FeCl(CO)": "quartet", "FeCl(CO)⁺": "quintet", "FeCl(CO)⁻": "triplet"}, "in_ωB97M-V_eV": {"adiabatic ionisation energy": 8.01, "adiabatic electron affinity": 1.42}}, {"species": "CO", "name": "carbon monoxide", "spins": {"CO": "singlet", "CO⁺": "doublet"}, "in_ωB97M-V_eV": {"adiabatic ionisation energy": 14.21}, "notes": ["No form of CO⁻ was found that holds its electron and lies less than 1 eV above CO, in ωB97X-D3(BJ) and without zero-point energy."]}], "thresholds": [{"bond dissociation energy at 0 K": "FeCl(CO)2 → FeCl(CO) + CO", "eV": {"ωB97M-V": 0.75, "PBE0-D3(BJ)": 0.85, "r²SCAN-D4": 1.06, "B2GP-PLYP-D3(BJ)": 0.95, "CCSD(T)": 0.72}, "agreement": "They agree on its sign, and span 0.34 eV (45% of ωB97M-V's).", "of_which_eV": {"zero-point": -0.05, "spin–orbit": 0.0}}, {"dissociative ionisation": "e⁻ + FeCl(CO)2 → FeCl(CO)⁺ + CO + 2 e⁻", "eV": {"ωB97M-V": 8.76, "PBE0-D3(BJ)": 9.06, "r²SCAN-D4": 9.63, "B2GP-PLYP-D3(BJ)": 8.8, "CCSD(T)": 8.82}, "agreement": "They agree on its sign, and span 0.87 eV (10% of ωB97M-V's).", "of_which_eV": {"zero-point": -0.06, "spin–orbit": 0.0}, "dissociation_energy_of_FeCl(CO)2⁺_into_these_in_ωB97M-V_eV": 1.07}, {"dissociative ionisation": "e⁻ + FeCl(CO)2 → FeCl(CO) + CO⁺ + 2 e⁻", "eV": {"ωB97M-V": 14.97, "PBE0-D3(BJ)": 14.82, "r²SCAN-D4": 14.89, "B2GP-PLYP-D3(BJ)": 14.98, "CCSD(T)": 14.71}, "agreement": "They agree on its sign, and span 0.27 eV (2% of ωB97M-V's).", "of_which_eV": {"zero-point": -0.05, "spin–orbit": 0.0}, "dissociation_energy_of_FeCl(CO)2⁺_into_these_in_ωB97M-V_eV": 7.27}, {"dissociative attachment": "e⁻ + FeCl(CO)2 → FeCl(CO)⁻ + CO", "eV": {"ωB97M-V": -0.66, "PBE0-D3(BJ)": -0.51, "r²SCAN-D4": -0.41, "B2GP-PLYP-D3(BJ)": -0.54, "CCSD(T)": -0.95}, "agreement": "They agree on its sign, and span 0.54 eV (82% of ωB97M-V's).", "of_which_eV": {"zero-point": -0.05, "spin–orbit": 0.0}, "dissociation_energy_of_FeCl(CO)2⁻_into_these_in_ωB97M-V_eV": 1.15}, {"ion pair": "e⁻ + FeCl(CO)2 → FeCl(CO)⁻ + CO⁺ + e⁻", "eV": {"ωB97M-V": 13.55, "PBE0-D3(BJ)": 13.47, "r²SCAN-D4": 13.43, "B2GP-PLYP-D3(BJ)": 13.48, "CCSD(T)": 13.05}, "agreement": "They agree on its sign, and span 0.50 eV (4% of ωB97M-V's).", "of_which_eV": {"zero-point": -0.04, "spin–orbit": 0.0}}]}], "notes": ["In ωB97M-V the lowest dissociative ionisation here is e⁻ + FeCl(CO)2 → FeCl(CO)⁺ + CO + 2 e⁻, at 8.76 eV. It's the lowest in the other methods too.", "In ωB97M-V the lowest dissociative attachment here is e⁻ + FeCl(CO)2 → FeCl(CO)⁻ + CO, at -0.66 eV. It's the lowest in the other methods too."]}, "structures": [{"species": "FeCl(CO)2", "spin": "quartet", "⟨S²⟩_in_ωB97M-V": 3.83, "spins_relaxed": ["doublet", "quartet"], "electronic_energies_of_other_low_spins_over_this_one_eV": {"doublet": {"ωB97M-V": 0.4, "PBE0-D3(BJ)": 0.35, "r²SCAN-D4": -0.06, "B2GP-PLYP-D3(BJ)": -0.22}}, "in_ωB97X-D3(BJ)": {"parts": [{"part": "Fe", "count": 1, "Hirshfeld_charge_e": 0.21, "Hirshfeld_spin": 2.91}, {"part": "Cl", "count": 1, "distances_Å": {"Fe–Cl": 2.168}, "Hirshfeld_charge_e": -0.32, "Hirshfeld_spin": 0.12}, {"part": "CO", "count": 2, "distances_Å": {"Fe–C": 1.944}, "Hirshfeld_charge_e": 0.06, "Hirshfeld_spin": -0.02}], "angles_degrees": {"C–Fe–C": [111], "C–Fe–Cl": [124, 125]}, "zero_point_energy_eV": 0.429, "harmonic_wavenumbers_cm⁻¹": "53 56 65 268 298 299 318 338 418 449 2136 2216", "atoms_Å": "Fe 0.000 0.000 0.000; Cl 0.606 -2.041 0.410; C -1.831 0.644 0.106; O -2.917 0.947 0.187; C 1.208 1.428 -0.527; O 1.968 2.209 -0.831"}}, {"species": "FeCl(CO)2⁺", "spin": "quintet", "⟨S²⟩_in_ωB97M-V": 6.02, "spins_relaxed": ["singlet", "triplet", "quintet"], "starts_relaxed": {"by the learned potential": 26, "by DFT": 9}, "in_ωB97X-D3(BJ)": {"parts": [{"part": "Fe", "count": 1, "Hirshfeld_charge_e": 0.54, "Hirshfeld_spin": 3.58}, {"part": "Cl", "count": 1, "distances_Å": {"Fe–Cl": 2.086}, "Hirshfeld_charge_e": -0.11, "Hirshfeld_spin": 0.3}, {"part": "CO", "count": 2, "distances_Å": {"Fe–C": 2.137}, "Hirshfeld_charge_e": 0.28, "Hirshfeld_spin": 0.06}], "angles_degrees": {"C–Fe–C": [131], "C–Fe–Cl": [114]}, "zero_point_energy_eV": 0.435, "harmonic_wavenumbers_cm⁻¹": "42 56 71 236 257 278 292 298 302 487 2347 2354", "atoms_Å": "Fe 0.000 0.000 0.000; Cl 0.560 -2.000 0.202; C -2.083 0.367 0.305; O -3.179 0.444 0.483; C 1.611 1.317 -0.484; O 2.520 1.909 -0.735"}}, {"species": "FeCl(CO)2⁻", "spin": "triplet", "⟨S²⟩_in_ωB97M-V": 2.47, "spins_relaxed": ["singlet", "triplet", "quintet"], "starts_relaxed": {"by the learned potential": 54, "by DFT": 16}, "in_ωB97X-D3(BJ)": {"parts": [{"part": "Fe", "count": 1, "Hirshfeld_charge_e": -0.01, "Hirshfeld_spin": 2.42}, {"part": "Cl", "count": 1, "distances_Å": {"Fe–Cl": 2.252}, "Hirshfeld_charge_e": -0.45, "Hirshfeld_spin": 0.09}, {"part": "CO", "count": 2, "distances_Å": {"Fe–C": 1.807}, "Hirshfeld_charge_e": -0.27, "Hirshfeld_spin": -0.25}], "angles_degrees": {"C–Fe–C": [94], "C–Fe–Cl": [133]}, "zero_point_energy_eV": 0.435, "harmonic_wavenumbers_cm⁻¹": "70 71 75 285 294 375 398 483 496 572 1893 2007", "atoms_Å": "Fe 0.000 0.000 0.000; Cl 0.708 -2.004 0.745; C -1.637 0.750 -0.145; O -2.644 1.321 -0.280; C 0.862 1.439 -0.670; O 1.320 2.414 -1.112"}}], "notes_on_the_results": {"doubts": ["ωB97M-V is 0.50 eV from CCSD(T) for e⁻ + FeCl(CO)2 → FeCl(CO)⁻ + CO⁺ + e⁻ (and over 0.35 eV for the adiabatic electron affinity and 1 more threshold), so the main value is unsure.", "The double hybrid lies 0.87 eV outside the other functionals' range for e⁻ + FeCl(CO)2 → Fe(CO)2 + Cl⁺ + 2 e⁻ (and over 0.6 eV for 2 more thresholds). Either side may be wrong, as where one determinant describes a species badly.", "The methods disagree on the spin of FeCl(CO)2: the doublet is lower in r²SCAN-D4 and B2GP-PLYP-D3(BJ), by up to 0.22 eV. The relaxed FeCl(CO)2 is taken as the quartet in every method.", "In the reference determinant of B2GP-PLYP-D3(BJ), FeCl(CO)2 is a mixture of spins (⟨S²⟩ is 4.12, against 3.75 for a pure quartet), which makes B2GP-PLYP-D3(BJ) less sure.", "In ωB97M-V, FeCl(CO)2⁻ is a mixture of spins (⟨S²⟩ is 2.47, against 2.00 for a pure triplet), and no energy is corrected for that.", "In the reference determinant of CCSD(T), Fe(CO)2 is a mixture of spins (⟨S²⟩ is 2.26, against 2.00 for a pure triplet), which makes CCSD(T) and B2GP-PLYP-D3(BJ) less sure.", "The methods disagree on the spin of Fe(CO)2⁻: the quartet is lower in r²SCAN-D4, by up to 0.31 eV. The relaxed Fe(CO)2⁻ is taken as the doublet in every method.", "In ωB97M-V, Fe(CO)2⁻ is a mixture of spins (⟨S²⟩ is 2.08, against 0.75 for a pure doublet), and no energy is corrected for that.", "In the reference determinant of B2GP-PLYP-D3(BJ), FeCl(CO) is a mixture of spins (⟨S²⟩ is 4.22, against 3.75 for a pure quartet), which makes B2GP-PLYP-D3(BJ) less sure.", "In ωB97M-V, FeCl(CO)⁻ is a mixture of spins (⟨S²⟩ is 2.46, against 2.00 for a pure triplet), and no energy is corrected for that.", "In ωB97M-V, FeCl(CO)2⁻ at the neutral's structure is a mixture of spins (⟨S²⟩ is 2.71, against 2.00 for a pure triplet), and no energy is corrected for that.", "In the reference determinant of B2GP-PLYP-D3(BJ), FeCl(CO)2 at the anion's structure is a mixture of spins (⟨S²⟩ is 4.10, against 3.75 for a pure quartet), which makes B2GP-PLYP-D3(BJ) less sure."]}, "run_times": ["ωB97X-D3(BJ) relaxations of a neutral species, with its vibrations, and its single points in four functionals and with spin–orbit coupling, and its ions at that structure, its Hartree–Fock orbitals and its dipole in small fields, in PySCF, 5 runs (1 to 6 atoms): 20 to 1,875 s each on 4 vCPUs (AMD EPYC).", "CCSD(T) in a quadruple-zeta basis, in PySCF, 18 runs (4 to 6 atoms): 256 to 3,162 s each on 16 vCPUs (AMD EPYC, Intel Xeon).", "search over the ions' shapes, conformers and spins, with the learned potential OrbMol-v2, 3 runs (4 to 6 atoms): 21 to 50 s each on 4 vCPUs (AMD EPYC).", "ωB97X-D3(BJ) relaxations of a cation, with its vibrations, and its single points in four functionals and with spin–orbit coupling, in PySCF, 5 runs (1 to 6 atoms): 14 to 1,016 s each on 4 vCPUs (AMD EPYC).", "ωB97X-D3(BJ) relaxations of an anion, with its vibrations, and its single points in four functionals and with spin–orbit coupling, in PySCF, 4 runs (1 to 6 atoms): 13 to 2,266 s each on 4 vCPUs (AMD EPYC, Intel Xeon).", "CCSD(T) in a quadruple-zeta basis, in PySCF, 5 runs (1 to 2 atoms): 6 to 11 s each on 4 vCPUs (AMD EPYC).", "search over shapes, conformers and spins, with the learned potential OrbMol-v2 (4 atoms): 24 s on 4 vCPUs (AMD EPYC).", "ωB97X-D3(BJ) relaxations of an anion, in PySCF (2 atoms): 14 s on 4 vCPUs (AMD EPYC)."]}